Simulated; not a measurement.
{"formula": "Zn2VN3", "space_group": "Cmc2_1", "property": "piezoelectric response", "method": {"name": "r²SCAN, from the Berry phases and stresses of strained cells, the Born charges and the vibrations at Γ, at 0 K", "program": "dft", "known_error": "In our tests of r²SCAN on three crystals like wurtzite, d₃₃ was 2 to 20% from the measured one, and a soft crystal's coefficients, or those whose electrons' and atoms' parts largely cancel, can be much further off."}, "notes": ["The coefficients are the independent ones of one domain, in Voigt's notation, with x along a and y in the plane of a and b. e is for a held strain, and d for a free crystal. Both change sign in the inverted crystal.", "The remaining notes are on the crystal's structure and ground state.", "The gap in r²SCAN is typically 20 to 30% too narrow, by our tests."], "caution": "Some of these results are doubtful; see the notes after them.", "values": {"largest_longitudinal_e_C_per_m2": 0.51, "largest_longitudinal_d_pC_per_N": 3.7, "largest_shear_d_pC_per_N": 5.5, "size_of_hydrostatic_d_pC_per_N": 0.8, "largest_longitudinal_g_mV_m_per_N": 23.8, "largest_thickness_coupling_k2_percent": 0.6, "largest_shear_thickness_coupling_k2_percent": 1.5, "largest_clamped_film_e31f_C_per_m2": 0.68, "largest_harvesting_figure_GPa": 3.0, "e_C_per_m2": {"e15": -0.15, "e24": -0.15, "e31": -0.38, "e32": -0.46, "e33": 0.51}, "d_pC_per_N": {"d15": -2.4, "d24": -2.6, "d31": -1.8, "d32": -2.7, "d33": 3.7}, "elastic_constants_GPa": {"C11": 269, "C12": 119, "C13": 115, "C22": 265, "C23": 128, "C33": 285, "C44": 58.9, "C55": 61.3, "C66": 64.5}}, "structure": {"cell": {"a": 9.475, "b": 5.555, "c": 5.225}, "sites": [["Zn", "8b", 0.1665, 0.1642, 0], ["V", "4a", 0, 0.337, 0.4885], ["N", "4a", 0, 0.3548, 0.8453], ["N", "8b", 0.1524, 0.1803, 0.3869]], "relaxed_in": "r²SCAN", "starting_structure": "a calculated one from the Materials Project"}, "ground_state": {"method": "r²SCAN", "program": "dft", "energy_above_hull_meV_per_atom": 0, "magnetic_order": "none"}, "notes_on_the_results": {"notes": ["The longitudinal e is largest in size along c, at +0.51 C/m². Of that, −1.51 comes from the electrons with the atoms held, and +2.02 from the atoms' shifts.", "A plate's most nearly longitudinal thickness vibration has a coupling k² of up to 0.6%, with the plate's normal along c. Along it, the static permittivity with the cell held is 17.3, and the stiffness against stretching is 285 GPa. A shear thickness vibration's k² is up to 1.5%, with the normal along (x, y, z) = (0.00, 0.55, 0.83). Its motion is along (x, y, z) = (0.00, 0.86, −0.51), with an e of 0.40 C/m² in size and a stiffness at zero field of 70.7 GPa. The static permittivity along that normal is 16.5.", "In a film that its substrate holds in the plane, the transverse coefficient e₃₁,f, which is the charge on its faces for a stretch in the plane, is up to 0.68 C/m² in size, with the film's normal along c. With that normal, e₃₁,f is −0.68 C/m² for a stretch along (x, y, z) = (0.00, 1.00, 0.00), against −0.58 for one across that. Of the −0.68, +1.52 comes from the electrons with the atoms held, and −2.20 from the atoms' shifts, to which the vibration at 435 cm⁻¹ (84% N, by kinetic energy) gives −1.12. The harvesting figure e₃₁,f²/ε is up to 3.0 GPa, with the normal along c, where the film's relative permittivity is 17.4.", "In size, the largest longitudinal d is 3.7 pC/N, along c. The largest voltage coefficient g of a plate with electrodes on its faces, which is d over the free crystal's permittivity, both along its normal, is 23.8 mV m/N, along c. The largest shear coefficient of any cut is 5.5 pC/N in size, with the field along (x, y, z) = (0.00, 0.53, 0.85), and the shear in a plane that contains the field. The hydrostatic coefficient, which is the polarisation that an equal pressure on all sides gives, is 0.8 pC/N in size. For a field along the polar axis, in whichever sense gives the larger result, the least of the three principal strain coefficients is −2.7 pC/N.", "The electrons' and the atoms' parts largely cancel, so e and the figures that follow from it are rough."]}, "run_times": {"this_property": ["r²SCAN DFPT Γ-point phonons, permittivity and Born charges with their ground state (12 atoms, 5×5×5 k-mesh, further k-points of its own for the field's response): 2.1 min on 4 vCPUs (Intel Xeon 6975P-C).", "r²SCAN single point with Berry-phase polarisation, 7 runs (12 atoms, 252 k-points): 22 to 31 s each on 4 vCPUs (AMD EPYC), summing to 3.2 min.", "Together these used 21 vCPU-minutes."]}}